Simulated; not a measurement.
{"formula": "BaSn2O3", "space_group": "C2/c", "property": "large polarons", "method": {"name": "r²SCAN, by Fröhlich's model and Feynman's solution of it, from the band masses, the Born charges and the vibrations at Γ", "program": "dft", "known_error": "In our tests on six simple semiconductors and halides, the electrons' coupling lay within 20% of the value that follows from measurements in five (listed by Devreese, arXiv:cond-mat/0004497) and was half of it in CuCl (whose measured phonon we took from memory), and holes, edges of d or f bands and compounds of Pb, Bi or Po weren't tested."}, "notes": ["Spin–orbit coupling is left out. Where an edge is made of the levels of Sn, other than s levels, it can change that carrier's mass severalfold, and the other values change with the mass.", "Masses are in electron masses, at the polar phonons' energy from each band edge, and α is the Fröhlich coupling. The model leaves out short-range forces, which can trap a carrier whatever its α.", "Here k is in the reciprocal vectors of the cell that is given.", "The remaining notes are on the crystal's structure and ground state.", "The gap in r²SCAN is typically 20 to 30% too narrow, by our tests."], "caution": "Some of these results are doubtful; see the notes after them.", "values": {"electron_frohlich_coupling": null, "electron_polaron_binding_meV": null, "electron_polaron_mass_m_e": null, "hole_frohlich_coupling": null, "hole_polaron_binding_meV": null, "hole_polaron_mass_m_e": null, "mean_longitudinal_polar_phonon_meV": null}, "structure": {"cell": {"a": 5.69, "b": 10.822, "c": 8.15, "beta": 90.79}, "sites": [["Ba", "4e", 0, 0.0126, 0.25], ["Sn", "8f", 0.0063, 0.3238, 0.5065], ["O", "4e", 0, 0.6283, 0.25], ["O", "8f", 0.1341, 0.1419, 0.5191]], "relaxed_in": "r²SCAN", "starting_structure": "a calculated one from the Open Quantum Materials Database"}, "ground_state": {"method": "r²SCAN", "program": "dft", "energy_above_hull_meV_per_atom": 83, "magnetic_order": "none"}, "notes_on_the_results": {"notes": ["A polar vibration is so soft that the coupling depends on small errors in the forces. The lowest polar one lies at 35 cm⁻¹, and its kinetic energy is 57% O, 24% Ba and 19% Sn. Adding (2.5 meV)² to the square of each vibration's energy changes the coupling by more than our limit of 8%.", "ε∞ is 5.40 and ε₀ is 18.2, and 1/ε∞ − 1/ε₀, as a mean over directions, is 0.124. The longitudinal polar modes that screen most lie between 6 and 79 meV. One mean stands for them only roughly. Of all this, only ε∞ counts as a value.", "Electrons, at the zone-boundary point k = (0.5, 0.5, −0.5): the conductivity mass is 0.60, and α uses ⟨√m⟩² = 0.90. Summed over the polar modes, α is 2.88, and with a mean phonon of 28 meV the length √(ħ/2mω) is 12.2 Å. The polaron is bound by 84.4 meV, and its mass is 1.6. With the band's anisotropy, the coupling is taken to add to the polaron's mass as α = 4.10 would in a round band. By direction and band, the masses run from about 0.31 to 16 or more, so one mass stands for them only roughly. At 0.70 Å⁻¹ from this edge the band is still within 0.02 eV of it, where even the heaviest fitted mass would put it 0.11 eV away. So these carriers are heavier along that way than the model takes them to be, and their values are rough. None of these numbers for the electrons counts as a value, since they rest on that soft vibration.", "Holes, at a point near k = (0.15, 0, 0.02): the conductivity mass is 0.73, and α uses ⟨√m⟩² = 0.97. Summed over the polar modes, α is 3.15, and with a mean phonon of 27 meV the length √(ħ/2mω) is 12.0 Å. The polaron is bound by 89.4 meV, and its mass is 1.9. With the band's anisotropy, the coupling is taken to add to the polaron's mass as α = 4.08 would in a round band. By direction and band, the masses run from about 0.31 to 2.3 or more, so one mass stands for them only roughly. None of these numbers for the holes counts as a value, since they rest on that soft vibration.", "With so narrow a calculated gap, ε∞ and a light band's mass can be far off, and the polarons' values with them.", "The remaining notes are on the crystal's structure and ground state.", "The crystal's relaxation began in space group P-1 with 12 atoms in the primitive cell, and ended within 0.03 Å of the higher symmetry of space group C2/c."]}, "run_times": {"this_property": ["r²SCAN DFPT Γ-point phonons, permittivity and Born charges with their ground state (12 atoms, 75 k-points, further k-points of its own for the field's response): 69 s on 16 vCPUs (AMD EPYC).", "r²SCAN DFPT Γ-point phonons with their ground state (12 atoms, 252 k-points): 1.8 min on 16 vCPUs (AMD EPYC).", "r²SCAN single point with band energies, 2 runs (12 atoms, 48 k-points): 10 s (bands at 393 k-points) and 13 s (bands at 189 k-points) on 16 vCPUs (AMD EPYC).", "r²SCAN single point with band energies, 3 runs (12 atoms, 48 k-points): from 15 s (bands at 1 k-point) to 29 s (bands at 30 k-points) on 4 vCPUs (AMD EPYC), summing to 69 s.", "Together these used 57 vCPU-minutes."]}}